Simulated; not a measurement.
{"formula": "Ti6Ga2C", "space_group": "P-62m", "property": "electric field gradients and quadrupole couplings", "method": {"name": "r²SCAN", "program": "dft", "known_error": "In our tests on 74 crystals, none a known magnet or with a U, 83 quadrupole couplings lay typically 10% from the measured ones, but small ones can be far off, and in four salts with nearly degenerate d orbitals Fe's Mössbauer splittings were mostly 1.6 to 3 times too large."}, "notes": ["The gradients are for atoms at rest. Vzz is the tensor's principal value of largest size. A coupling is the size of eQVzz/h, for the isotope's tabulated quadrupole moment Q (Stone, IAEA, INDC(NDS)-0833, 2021). A site's number counts its element's sites in the structure's order."], "caution": "Some of these results are doubtful; see the notes after them.", "structure": {"cell": {"a": 6.937, "c": 3.188}, "sites": [["Ti", "3f", 0.2319, 0, 0], ["Ti", "3g", 0.6109, 0, 0.5], ["Ga", "2c", "1/3", "2/3", 0], ["C", "1b", 0, 0, 0.5]], "relaxed_in": "r²SCAN", "starting_structure": "a calculated one from the Alexandria database"}, "values": {"sites": {"Ti1": {"Vzz_1e21_V_per_m2": -1.29, "asymmetry": 0.83, "isotope": "49Ti", "quadrupole_coupling_size_MHz": 7.72, "highest_NQR_line_MHz": 1.53}, "Ti2": {"Vzz_1e21_V_per_m2": -4.24, "asymmetry": 0.1, "isotope": "49Ti", "quadrupole_coupling_size_MHz": 25.3, "highest_NQR_line_MHz": 5.41}, "Ga": {"Vzz_1e21_V_per_m2": 9.95, "asymmetry": 0.02, "Vzz_axis": "along c", "isotope": "69Ga", "quadrupole_coupling_size_MHz": 41.1, "highest_NQR_line_MHz": 20.6}, "C": {"Vzz_1e21_V_per_m2": -1.57, "asymmetry": 0.01}}}, "ground_state": {"method": "r²SCAN", "program": "dft", "energy_above_hull_meV_per_atom": 79, "magnetic_order": "antiferromagnetic", "kind_of_order_is_decided_in_this_method": false}, "notes_on_the_results": {"notes": ["By Löwdin's projections, Ga's p orbital along the axis of Vzz holds 0.79 electrons, and the two across it 1.01 each on average. These counts move charge from anions to cations, so they compare only between sites with like neighbours, and to about 0.03 electron. In our tests such counts followed large changes of a gradient, but not always those of about 10%.", "At Ti1, Ti2 and C, a coarser mesh of k-points may change the gradient by up to a quarter, or by 0.04 × 10²¹ V/m² where it is small.", "The gradients are those of the magnetic state, whose order, uneven filling of the orbitals or slight distortion can give a site a gradient or an asymmetry that the structure's symmetry forbids. Where it makes a site's atoms differ, the largest is given. Vzz runs from −1.29 to +1.25 at Ti1. An NQR line leaves out the hyperfine field of that order, which would split it.", "Where the asymmetry is near 1, Vzz's sign and axis say little.", "The remaining notes are on the crystal's structure and ground state.", "The magnetic order is undecided, since the lowest states are too close to rank with confidence. Only some starts reach its moments, and DFT often gives such a metal moments that the real one lacks, so this one's may not be real."]}, "run_times": {"this_property": ["r²SCAN single point with electric field gradients, 2 runs (18 atoms, spin-polarised): 76 s (336 k-points) and 4.4 min (720 k-points) on 16 vCPUs.", "r²SCAN single point (18 atoms, 392 k-points, spin-polarised): 3.5 min on 16 vCPUs (Intel Xeon).", "Together these used 2.4 vCPU-hours."]}}